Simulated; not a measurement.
{"series": "The cleavage of bcc crystals on (2 1 1)", "what_changes": "the crystal", "about": "These values are gathered from the members' own records, and the series may have further members that aren't given here. A pair of members is compared in the methods that have both. The methods disagree on it if two put it in opposite orders, each by more than any stated margin, and it's otherwise too close to tell if one is within that margin. Signs are counted likewise. A percentage is null where the mean size is within the margin. Agreement between methods doesn't show that they're right.", "quantities": [{"quantity": "the lowest relaxed work of separation, in J/m²", "methods_and_checks": ["The work of separation is the energy to part the crystal at a cut, per unit area, and so is the sum of the two new faces' energies. The rigid one moves the two sides apart with no atom relaxed, and the traction is its slope with the opening. r²SCAN relaxed a member in VASP 6.6.1 (a patched build), and any other functional is a single point on its structures, strained to its own lattice but for HSE06 and r²SCAN+rVV10. The main method missed its check against published measurements, most of them taken from abstracts or at second hand: Griffith's toughness was off by 64% (1.3 MPa√m) at the median of 12 measured planes of metallic crystals, and too low in 9, as plastic flow adds to the real one, and the order was right in 60% of the pairs whose measurements differ by over 30%. The plane of lowest toughness was one that is seen to cleave most readily in 36 of 47 crystals."], "members": [{"member": "V", "r2SCAN": 5.91, "PBEsol": 6.04, "RPBE": 5.08, "r2SCAN+rVV10": 6.47}, {"member": "Nb", "note": "From either of two starts, a single point for PBEsol's value kept under half the moments of the state that it repeats, so it may be another magnetic state's. From either of two starts, a single point for RPBE's value kept under half the moments of the state that it repeats, so it may be another magnetic state's. r²SCAN gave the host's atoms at the faces moments of up to 0.52 μB, though the crystal isn't a magnet. It tends to overstate metals' magnetism.", "r2SCAN": 4.88, "PBEsol": 5.13, "RPBE": 4.3, "r2SCAN+rVV10": 5.44}, {"member": "Mo", "r2SCAN": 6.28, "PBEsol": 6.52, "RPBE": 5.46, "r2SCAN+rVV10": 6.96}], "agreement": {"margin": 0.03, "all methods": {"on_each_member's_sign": {"agree": 3, "disagree": 0}, "on_each_pair's_order": {"agree": 3, "disagree": 0}}, "PBEsol against r2SCAN": {"on_each_member's_sign": {"agree": 3, "disagree": 0}, "on_each_pair's_order": {"agree": 3, "disagree": 0}, "mean_difference": 0.207, "mean_absolute_difference_as_percent_of_the_mean_size": 3.6, "mean_absolute_difference_in_changes_between_members_as_percent_of_their_mean_size": 8.6}, "RPBE against r2SCAN": {"on_each_member's_sign": {"agree": 3, "disagree": 0}, "on_each_pair's_order": {"agree": 3, "disagree": 0}, "mean_difference": -0.743, "mean_absolute_difference_as_percent_of_the_mean_size": 13.1, "mean_absolute_difference_in_changes_between_members_as_percent_of_their_mean_size": 17.9}, "r2SCAN+rVV10 against r2SCAN": {"on_each_member's_sign": {"agree": 3, "disagree": 0}, "on_each_pair's_order": {"agree": 3, "disagree": 0}, "mean_difference": 0.6, "mean_absolute_difference_as_percent_of_the_mean_size": 10.5, "mean_absolute_difference_in_changes_between_members_as_percent_of_their_mean_size": 8.6}}}, {"quantity": "the rigid work of separation, in J/m²", "methods_and_checks": ["The work of separation is the energy to part the crystal at a cut, per unit area, and so is the sum of the two new faces' energies. The rigid one moves the two sides apart with no atom relaxed, and the traction is its slope with the opening. r²SCAN relaxed a member in VASP 6.6.1 (a patched build), and any other functional is a single point on its structures, strained to its own lattice but for HSE06 and r²SCAN+rVV10. The main method missed its check against published measurements, most of them taken from abstracts or at second hand: Griffith's toughness was off by 64% (1.3 MPa√m) at the median of 12 measured planes of metallic crystals, and too low in 9, as plastic flow adds to the real one, and the order was right in 60% of the pairs whose measurements differ by over 30%. The plane of lowest toughness was one that is seen to cleave most readily in 36 of 47 crystals."], "members": [{"member": "V", "r2SCAN": 6.28, "PBEsol": 6.38, "RPBE": 5.39, "r2SCAN+rVV10": 6.85}, {"member": "Nb", "note": "From either of two starts, a single point for PBEsol's value kept under half the moments of the state that it repeats, so it may be another magnetic state's. From either of two starts, a single point for RPBE's value kept under half the moments of the state that it repeats, so it may be another magnetic state's. r²SCAN gave the host's atoms at the faces moments of up to 0.52 μB, though the crystal isn't a magnet. It tends to overstate metals' magnetism.", "r2SCAN": 5.32, "PBEsol": 5.6, "RPBE": 4.73, "r2SCAN+rVV10": 5.88}, {"member": "Mo", "r2SCAN": 6.9, "PBEsol": 7.12, "RPBE": 6.03, "r2SCAN+rVV10": 7.59}], "agreement": {"margin": 0.03, "all methods": {"on_each_member's_sign": {"agree": 3, "disagree": 0}, "on_each_pair's_order": {"agree": 3, "disagree": 0}}, "PBEsol against r2SCAN": {"on_each_member's_sign": {"agree": 3, "disagree": 0}, "on_each_pair's_order": {"agree": 3, "disagree": 0}, "mean_difference": 0.2, "mean_absolute_difference_as_percent_of_the_mean_size": 3.2, "mean_absolute_difference_in_changes_between_members_as_percent_of_their_mean_size": 11.4}, "RPBE against r2SCAN": {"on_each_member's_sign": {"agree": 3, "disagree": 0}, "on_each_pair's_order": {"agree": 3, "disagree": 0}, "mean_difference": -0.783, "mean_absolute_difference_as_percent_of_the_mean_size": 12.7, "mean_absolute_difference_in_changes_between_members_as_percent_of_their_mean_size": 19.0}, "r2SCAN+rVV10 against r2SCAN": {"on_each_member's_sign": {"agree": 3, "disagree": 0}, "on_each_pair's_order": {"agree": 3, "disagree": 0}, "mean_difference": 0.607, "mean_absolute_difference_as_percent_of_the_mean_size": 9.8, "mean_absolute_difference_in_changes_between_members_as_percent_of_their_mean_size": 8.2}}}, {"quantity": "the peak of the rigid traction, in GPa", "methods_and_checks": ["The work of separation is the energy to part the crystal at a cut, per unit area, and so is the sum of the two new faces' energies. The rigid one moves the two sides apart with no atom relaxed, and the traction is its slope with the opening. r²SCAN relaxed a member in VASP 6.6.1 (a patched build), and any other functional is a single point on its structures, strained to its own lattice but for HSE06 and r²SCAN+rVV10. The main method missed its check against published measurements, most of them taken from abstracts or at second hand: Griffith's toughness was off by 64% (1.3 MPa√m) at the median of 12 measured planes of metallic crystals, and too low in 9, as plastic flow adds to the real one, and the order was right in 60% of the pairs whose measurements differ by over 30%. The plane of lowest toughness was one that is seen to cleave most readily in 36 of 47 crystals."], "members": [{"member": "V", "r2SCAN": 32.4, "PBEsol": 33.3, "RPBE": 28.6, "r2SCAN+rVV10": 33.8}, {"member": "Nb", "note": "From either of two starts, a single point for PBEsol's value kept under half the moments of the state that it repeats, so it may be another magnetic state's. From either of two starts, a single point for RPBE's value kept under half the moments of the state that it repeats, so it may be another magnetic state's. r²SCAN gave the host's atoms at the faces moments of up to 0.52 μB, though the crystal isn't a magnet. It tends to overstate metals' magnetism.", "r2SCAN": 27.6, "PBEsol": 28.9, "RPBE": 24.8, "r2SCAN+rVV10": 29.0}, {"member": "Mo", "r2SCAN": 39.5, "PBEsol": 40.2, "RPBE": 35.0, "r2SCAN+rVV10": 41.2}], "agreement": {"margin": 0.3, "all methods": {"on_each_member's_sign": {"agree": 3, "disagree": 0}, "on_each_pair's_order": {"agree": 3, "disagree": 0}}, "PBEsol against r2SCAN": {"on_each_member's_sign": {"agree": 3, "disagree": 0}, "on_each_pair's_order": {"agree": 3, "disagree": 0}, "mean_difference": 0.967, "mean_absolute_difference_as_percent_of_the_mean_size": 2.9, "mean_absolute_difference_in_changes_between_members_as_percent_of_their_mean_size": 5.0}, "RPBE against r2SCAN": {"on_each_member's_sign": {"agree": 3, "disagree": 0}, "on_each_pair's_order": {"agree": 3, "disagree": 0}, "mean_difference": -3.7, "mean_absolute_difference_as_percent_of_the_mean_size": 11.2, "mean_absolute_difference_in_changes_between_members_as_percent_of_their_mean_size": 14.3}, "r2SCAN+rVV10 against r2SCAN": {"on_each_member's_sign": {"agree": 3, "disagree": 0}, "on_each_pair's_order": {"agree": 3, "disagree": 0}, "mean_difference": 1.5, "mean_absolute_difference_as_percent_of_the_mean_size": 4.5, "mean_absolute_difference_in_changes_between_members_as_percent_of_their_mean_size": 2.5}}}, {"quantity": "Griffith's toughness at its least, in MPa√m", "methods_and_checks": ["The work of separation is the energy to part the crystal at a cut, per unit area, and so is the sum of the two new faces' energies. The rigid one moves the two sides apart with no atom relaxed, and the traction is its slope with the opening. r²SCAN relaxed a member in VASP 6.6.1 (a patched build), and any other functional is a single point on its structures, strained to its own lattice but for HSE06 and r²SCAN+rVV10. The main method missed its check against published measurements, most of them taken from abstracts or at second hand: Griffith's toughness was off by 64% (1.3 MPa√m) at the median of 12 measured planes of metallic crystals, and too low in 9, as plastic flow adds to the real one, and the order was right in 60% of the pairs whose measurements differ by over 30%. The plane of lowest toughness was one that is seen to cleave most readily in 36 of 47 crystals."], "members": [{"member": "V", "r2SCAN": 0.7}, {"member": "Nb", "note": "From either of two starts, a single point for PBEsol's value kept under half the moments of the state that it repeats, so it may be another magnetic state's. From either of two starts, a single point for RPBE's value kept under half the moments of the state that it repeats, so it may be another magnetic state's. r²SCAN gave the host's atoms at the faces moments of up to 0.52 μB, though the crystal isn't a magnet. It tends to overstate metals' magnetism.", "r2SCAN": 0.59}, {"member": "Mo", "r2SCAN": 1.46}]}]}